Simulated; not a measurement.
{"formula": "Zr3Ta3FeGa2", "space_group": "P-62m", "property": "Mössbauer parameters", "of": {"nucleus": "57Fe"}, "method": {"name": "r²SCAN", "program": "dft", "known_error": "In our tests its isomer shifts missed 37 measured ones by 0.07 mm/s on average, and its splittings were typically a quarter off, but far more in FeSi, FeP and FeSe and where d orbitals are nearly degenerate."}, "notes": ["The parameters are for atoms at rest. Velocities are for the γ ray of 14.41 keV. The splitting has the sign of eQVzz, for the excited level's tabulated quadrupole moment Q of +160 mb (Stone, IAEA, INDC(NDS)-0833, 2021).", "The isomer shift is against α-iron, at room temperature, from the density at the nucleus by a straight line that is fitted to the measured shifts of 37 sites.", "Spin–orbit coupling is left out, which can move the gradients at and beside Ta. In our tests it moved some heavy elements' by next to nothing, and Bi's in Bi₂Se₃ by over half.", "The remaining notes are on the crystal's structure and ground state.", "r²SCAN puts the magnetic metals Cr, Fe and Co too low in energy beside many of their compounds, so one that has been made can seem unstable, most of all where that element is among its competing phases."], "values": {"sites": {"Fe": {"isomer_shift_mm_per_s": -0.6, "quadrupole_splitting_mm_per_s": 1.39, "Vzz_1e21_V_per_m2": 8.34, "asymmetry": 0, "Vzz_axis": "along c"}}}, "structure": {"cell": {"a": 7.544, "c": 3.311}, "sites": [["Zr", "3f", 0.405, 0, 0], ["Ta", "3g", 0.7563, 0, 0.5], ["Fe", "1a", 0, 0, 0], ["Ga", "2d", "1/3", "2/3", 0.5]], "relaxed_in": "r²SCAN", "starting_structure": "a calculated one from the Open Quantum Materials Database"}, "ground_state": {"method": "r²SCAN", "program": "dft", "energy_above_hull_meV_per_atom": 70, "magnetic_order": "none"}, "notes_on_the_results": {"notes": ["By Löwdin's projections, Fe's d orbitals hold 6.89 electrons, and dxy + dx²−y² − (dxz + dyz)/2 − dz² is +0.07, with z along the axis of Vzz. These counts move charge from anions to cations, so they compare only between sites with like neighbours, and to about 0.03 electron. A positive imbalance makes Vzz more positive, but uneven p orbitals, which aren't counted, often outweigh it."]}, "run_times": {"this_property": ["r²SCAN single point with electric field gradients (9 atoms, 3,025 k-points): 22 s on 16 vCPUs (AMD EPYC).", "r²SCAN single point with electric field gradients (9 atoms, 1,539 k-points): 56 s on 4 vCPUs (Intel Xeon).", "r²SCAN single point (9 atoms, 735 k-points): 47 s on 4 vCPUs (Intel Xeon).", "Together these used 13 vCPU-minutes."]}}